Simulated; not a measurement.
{"formula": "W3O8", "space_group": "Pbam", "property": "relaxed structure and formation energy", "method": {"name": "r²SCAN+U (U = 3 eV on W)", "program": "dft", "known_error": "On oxides and halides with a U in our tests, it missed measured formation enthalpies by 0.03 eV per atom and volumes by 1% on average. Its competing phases and elements may have used one too. Put on one zero, their energies agreed within 0.13 meV per atom in nine of ten, but about one magnetic run in fifty ended in another state."}, "notes": ["The values with spin–orbit coupling rest on a further run, with no atom moved and the spins started along c. All the others leave it out.", "The hull is built from a list of measured and predicted phases of these elements, in the same method. Most of those were relaxed by a learned potential and then loosely by DFT, which in a few left the potential's cell as it was.", "The energies of the metals with a U, and of O₂, F₂ and Cl₂, each have a shift that is fitted to measured formation enthalpies.", "The states at the Fermi level are averaged over about 0.1 eV.", "A label such as W1 counts that element's sites, in the structure's order.", "The formation energy is relative to W's fitted energy and O₂'s fitted energy.", "A real form can lie above another if it is made at high pressure or temperature. DFT can also misrank two forms, as r²SCAN puts rutile above anatase, and hcp Co above bcc.", "The formation energy isn't corrected for spin–orbit coupling.", "The magnetic orders were compared without spin–orbit coupling, which is strong on W, and can change which is lowest.", "r²SCAN+U can choose the wrong magnetic order, or give one to a crystal that really has none.", "A U can give moments to a compound with one d electron that really has none, as it does the metal SrVO₃, and VO₂, whose ions really pair."], "caution": "Some of these results are doubtful; see the notes after them.", "structure": {"cell": {"a": 10.375, "b": 14.235, "c": 3.787}, "sites": [["W", "4g", 0.0299, 0.112, 0], ["W", "4g", 0.1264, 0.6688, 0], ["W", "4g", 0.212, 0.4149, 0], ["O", "4g", 0.0659, 0.3453, 0], ["O", "4g", 0.1134, 0.9883, 0], ["O", "4g", 0.1377, 0.5292, 0], ["O", "4g", 0.1322, 0.8151, 0], ["O", "4g", 0.183, 0.1716, 0], ["O", "4h", 0.0236, 0.1134, 0.5], ["O", "4h", 0.1248, 0.6707, 0.5], ["O", "4h", 0.227, 0.4089, 0.5]], "relaxed_in": "r²SCAN+U (U = 3 eV on W)", "before_relaxation": {"source": "a calculated one from the Materials Project", "space_group": "Pbam", "cell": {"a": 10.58, "b": 14.451, "c": 3.851}, "sites": [["W", "4g", 0.0261, 0.1091, 0], ["W", "4g", 0.1274, 0.6614, 0], ["W", "4g", 0.2149, 0.4091, 0], ["O", "4g", 0.054, 0.3365, 0], ["O", "4g", 0.1211, 0.9848, 0], ["O", "4g", 0.1263, 0.5303, 0], ["O", "4g", 0.1321, 0.8063, 0], ["O", "4g", 0.1923, 0.1712, 0], ["O", "4h", 0.0229, 0.1113, 0.5], ["O", "4h", 0.1271, 0.6694, 0.5], ["O", "4h", 0.22, 0.4049, 0.5]]}}, "values": {"formation_energy_eV_per_atom": -2.137, "energy_above_hull_meV_per_atom": 25, "band_gap_eV": 0.0, "states_at_fermi_level_per_eV_per_atom": 0.07, "unenhanced_sommerfeld_coefficient_mJ_per_K2_per_mol_of_atoms": 0.16, "density_g_per_cm3": 8.07, "volume_Å3_per_atom": 12.71, "magnetic_order": "antiferromagnetic", "kind_of_order_is_decided_in_this_method": true, "net_moment_μB_per_formula_unit": 0.0, "band_gap_with_spin_orbit_eV": 0.0, "states_at_fermi_level_with_spin_orbit_per_eV_per_atom": 0.07, "dimensions_of_bonding": 3, "is_polar": false, "nearest_neighbours_Å": {"W–O": 1.8}, "neighbours": {"W1 and W3": "6 O at 1.80 to 2.15 Å [WO₆ octahedron, uneven bonds, angles 71 to 120°]", "W2": "6 O at 1.89 to 2.08 Å [WO₆ octahedron, angles 87 to 97°]", "O1, O3, O5 and O8": "2 W at 1.80 to 2.00 Å (151 to 169° apart)", "O2": "3 W (1 at 1.96, 1 at 2.06 and 1 at 2.09 Å)", "O4": "3 W (1 at 1.98, 1 at 2.08 and 1 at 2.15 Å)", "O6 and O7": "2 W at 1.89 Å (176 to 178° apart)"}, "shortest_distances_of_other_pairs_Å": {"W–W": 3.25}, "lowest_mixture_of_other_formulas": [{"formula": "W17O47", "space_group": "P2/m", "share_of_atoms": 0.895, "formation_energy_eV_per_atom": -2.182, "structure_is_from": "the Materials Project"}, {"formula": "WO2", "space_group": "P4_2/mnm", "share_of_atoms": 0.105, "formation_energy_eV_per_atom": -1.988, "structure_is_from": "the Materials Project"}], "energy_above_that_mixture_meV_per_atom": 25}, "measured": ["Measured on W3O8 (phase not stated): formation enthalpy -2.14 eV/atom.", "Measured on W3O8 (phase not stated): formation enthalpy -2232.2 kJ/mol (298 K)."], "notes_on_the_results": {"notes": ["One compound that might be among its lowest competing phases, W₈O₂₁ (from the Materials Project, space group Pbam, with 116 atoms in its primitive cell), went uncalculated, so the energy above the hull may be too low.", "DFT reaches this structure both by itself and after a learned potential has taken the relaxation's first steps. No distortion of lower symmetry was looked for, except any that an order of spins or orbitals brings, so the crystal may be unstable against one.", "Another structure of this formula, one from the Materials Project in space group Cmmm, lies 11 meV per atom below the crystal. That structure has a formation energy of −2.147 eV per atom and 11.5 Å³ per atom, and is listed with 11 atoms in its primitive cell. On its own mesh of k-points, that structure's gap is zero in r²SCAN+U (a full calculation may find another magnetic order, and a gap that differs by about 1 eV).", "The relaxed crystal is itself among the listed phases, one from the Materials Project, and the Materials Project or the COD lists a sample in its space group.", "Occupations of the d shells' natural orbitals, out of 1 for each spin, with U = 3 eV on W: W1, majority 0.57, 0.39 × 2, 0.36 × 2 and minority 0.37, 0.35, 0.30, 0.28, 0.27; W2, majority 0.89, 0.53, 0.48, 0.36, 0.32 and minority 0.34, 0.30, 0.22, 0.21, 0.16; W3, majority 0.41, 0.37 × 2, 0.35, 0.33 and minority 0.38 × 2, 0.37, 0.34, 0.32.", "The electrons with a U may settle in several states, and this is the lowest that a search found in this cell.", "The crystal comes out as a metal with its U, which suits insulators: a U favours moments, and an order of charges or orbitals that would open a gap can be missed.", "A U works against bonds between atoms of Mo or W, and favours moments in their place: in our tests with r²SCAN, it removed the pairs of MoO₂'s measured structure, and took the real La₂Mo₂O₇ from 9 to 67 meV per atom above the hull. Here such atoms have moments and lie near enough to bond, so those moments, the structure and any gap may be false, and the crystal may seem more stable than it is."]}, "run_times": {"relaxation_and_ground_state": ["The learned potential PET-MAD, first guess at the structure, which DFT may not use (44 atoms): 26 s on 4 vCPUs (AMD EPYC).", "r²SCAN+U single point, 29 runs (spin-polarised): from 14 s (44 atoms, 20 k-points) to 2.2 min (44 atoms, 168 k-points) on 16 vCPUs, summing to 19 min.", "r²SCAN+U single point, 4 runs (44 atoms, light settings): from 25 s (32 k-points) to 55 s (12 k-points, spin-polarised) on 4 vCPUs (AMD EPYC), summing to 3.0 min.", "r²SCAN+U search for the lowest filling of the orbitals, 3 runs (44 atoms, 6 k-points, spin-polarised, light settings): 75 s to 25 min each on 4 vCPUs (AMD EPYC), summing to 33 min.", "r²SCAN+U relaxation, 8 runs (44 atoms): from 31 s (72 k-points, 8 steps) to 4.9 min (32 k-points, spin-polarised, 16 steps) on 16 vCPUs, summing to 17 min.", "r²SCAN+U single point (44 atoms, 12 k-points, spin-polarised, light settings): 91 s on 4 vCPUs (AMD EPYC).", "r²SCAN+U single point with band energies (44 atoms, 168 k-points, bands at 114 k-points, spin-polarised): 3.0 min on 16 vCPUs (AMD EPYC).", "r²SCAN+U single point with density of states (44 atoms, 32 k-points, 256-point k-mesh for the density of states, spin-polarised): 2.1 min on 16 vCPUs (AMD EPYC).", "r²SCAN+U+SOC single point with density of states (44 atoms, 32 k-points, 256-point k-mesh for the density of states): 32 min on 16 vCPUs (AMD EPYC).", "Together these used 22 vCPU-hours."]}}